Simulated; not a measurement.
{"material": "amorphous SiO₂/largely crystalline HfO₂ with an oxide layer of 50% Lu and 50% Tl", "family": "dipole layers between amorphous silica and largely crystalline hafnia", "design": {"dopant": "Tl", "codopant": "Lu", "share": 50}, "added_cations_1e14_per_cm2": {"Lu": 3.63, "Tl": 3.63}, "method": "Learned potentials made this structure. NEP89 quenched the two films, and PET-MAD relaxed them, and then, with every mass set to 25 u, melted the middle of the stack at 5000 K, held it at 3200 K for 4.5 ps, cooled it to 1400 K in 9 ps and then to 100 K, and relaxed it. r²SCAN at 500 eV (PAW, Γ point, dipole correction) then relaxed it for up to 12 steps, towards 0.12 eV/Å. Atoms tagged 0 stayed where the potentials put them, and those tagged 2 moved as one body. The undoped stacks' and crystalline oxides' values were calculated beforehand in the DFT code, with the same PAW files. A threshold shift is the vacuum step of a blank, which is the same stack with a layer of HfO₂, less this stack's.", "check_against_measurements": "This method missed its check: for six elements, differences between mean shifts were 0.32 V off, where 0.25 was allowed and predicting no change gives 0.44. That supports a large change's direction, and not its size. The other quantities are unchecked. No measured shift was compared for Lu. No measured shift was compared for Tl.", "limits": "There is no silicon channel, gate metal or fixed charge, and the layer was put at the interface by hand. The potentials have no explicit long-range electrostatics. PET-MAD's energies favour large dipoles more than r²SCAN's do, so it probably exaggerates differences between layers. The slab's free faces can set its gap. The melt's height is fixed by an assumed volume for each oxide, which the added thickness mostly repeats.", "note": "This is one small glass. Its step scatters from glass to glass by 0.6 to 1.2 V, depending on the layer, so only the mean of many is a prediction. A state's shares are as the DFT code divides it among the atoms, and another division would give other shares.", "zero_of_the_shifts": "The blank only adds HfO₂ to HfO₂, which should shift nothing, yet its vacuum step lies 0.26 ± 0.05 V from that of the stack with no layer, for an unknown cause. So the zero of these shifts is unsure by about that much, and those from the blank were mostly more negative than the measured ones.", "threshold_shift_of_all_cells_V": {"mean": -0.734, "standard_error": 0.084, "cells": 125, "mean_from_the_stack_with_no_layer": -0.454}, "r2SCAN": {"vacuum_step_hafnia_less_silica_eV": -1.367, "slab_gap_eV": 3.693, "highest_filled_state_shares": {"O": 0.8, "Si": 0.01, "Hf": 0.03, "Lu": 0.03, "Tl": 0.14}, "lowest_empty_state_shares": {"O": 0.34, "Si": 0.02, "Hf": 0.04, "Lu": 0.02, "Tl": 0.58}, "threshold_shift_V": -0.278, "largest_force_left_eV_per_angstrom": 0.248, "dopants": {"Lu": {"effective_coordination_number": 5.04, "oxygen_bond_angstrom": 2.188, "share_of_its_oxygens_on_Si": 0.31, "share_of_its_oxygens_on_Hf": 0.75}, "Tl": {"effective_coordination_number": 3.27, "oxygen_bond_angstrom": 2.671, "share_of_its_oxygens_on_Si": 0.54, "share_of_its_oxygens_on_Hf": 0.69}}, "Si_O_Si_bridges": 44, "oxygens_on_one_Si": 8, "O_O_bonds": 0}, "structure_from_the_learned_potentials": {"cell_angstrom": [10.5, 10.5, 29.0], "elements": "O O O O O O Si Si Si O O O Si O Si Si Si Si O O O O O Si O O O Si O O Si O O O Si O O O Si O O Si O O O O O Si Si O Si O O O O O Si O O Si O Si O Si Si Si O O Si O O O O Hf Hf O Hf Hf O O Hf O O O Hf O O O O O O O Hf O Hf O O O O O Hf Hf O O O Hf Hf Hf O Hf O Hf O O O Hf O Hf O O O O O Hf O O O O O Hf O O Hf O Hf O O O Hf O O Hf Hf O Lu Lu Tl O O O Lu O O O O Tl Tl Lu Tl O", "tags": "1100110000001101000110000111010110110110110000010000101110000101010101111222211212222121212221212122212221121111211212122121111222121111111122121111111111111111", "positions_angstrom": [[0.691, 6.0, 11.943], [3.724, 4.733, 10.7], [2.245, 6.961, 5.959], [9.739, 0.756, 5.172], [3.32, 0.271, 12.949], [7.429, 10.396, 9.894], [4.377, 3.445, 6.74], [8.325, 4.834, 6.521], [2.793, 5.748, 6.887], [3.972, 4.904, 6.108], [1.731, 2.239, 8.811], [9.006, 8.667, 5.5], [4.575, 0.698, 11.982], [5.733, 0.333, 13.073], [6.05, 4.673, 8.749], [8.509, 0.868, 10.625], [5.438, 9.182, 6.577], [8.047, 7.608, 6.297], [8.058, 1.578, 6.943], [1.191, 1.037, 11.154], [2.872, 7.152, 10.645], [2.16, 9.079, 7.71], [0.265, 2.458, 6.749], [9.608, 6.411, 8.532], [4.755, 3.789, 8.301], [6.056, 4.125, 12.107], [2.61, 7.023, 13.308], [0.47, 10.04, 11.257], [3.973, 8.956, 5.901], [7.102, 3.968, 9.762], [6.451, 1.424, 6.821], [7.721, 2.051, 11.449], [3.624, 4.013, 13.26], [10.213, 9.863, 7.38], [10.139, 4.997, 11.176], [0.486, 3.68, 10.68], [1.187, 9.284, 5.302], [5.454, 6.042, 9.464], [7.12, 5.458, 15.333], [9.506, 5.06, 7.633], [9.498, 5.975, 10.052], [4.414, 3.802, 11.903], [5.422, 9.258, 8.22], [1.712, 4.614, 7.359], [3.032, 2.526, 6.627], [6.487, 8.022, 6.17], [5.645, 2.652, 6.109], [3.805, 6.103, 9.758], [9.346, 2.083, 6.083], [3.34, 6.514, 8.2], [2.411, 8.58, 6.174], [6.914, 4.845, 7.368], [9.411, 10.42, 11.654], [8.411, 7.38, 7.906], [0.447, 9.528, 9.757], [9.633, 1.639, 9.694], [0.655, 2.168, 10.063], [0.404, 7.352, 8.303], [8.251, 6.157, 5.584], [1.647, 2.975, 7.381], [6.047, 0.08, 6.017], [1.842, 7.259, 11.952], [5.942, 1.275, 8.354], [7.409, 3.669, 11.326], [10.173, 9.781, 5.758], [5.883, 10.434, 9.281], [8.738, 3.546, 5.599], [4.868, 10.411, 10.547], [0.667, 8.96, 8.323], [8.768, 4.417, 11.876], [1.094, 8.76, 12.038], [4.417, 2.238, 11.458], [4.042, 4.011, 17.982], [2.123, 4.577, 22.295], [9.12, 4.571, 22.301], [0.371, 0.436, 22.004], [0.376, 7.16, 23.397], [7.542, 8.437, 19.724], [1.886, 1.83, 19.26], [7.374, 5.686, 22.016], [9.017, 0.601, 18.102], [7.374, 0.437, 22.01], [5.626, 6.017, 23.828], [0.356, 3.157, 21.812], [3.872, 1.908, 23.396], [9.033, 4.452, 20.049], [2.121, 0.768, 23.814], [7.892, 4.006, 15.453], [5.62, 3.205, 23.781], [5.637, 1.588, 20.065], [2.131, 8.46, 23.76], [3.89, 8.41, 21.808], [0.367, 1.909, 23.396], [9.651, 1.81, 16.689], [3.881, 7.163, 23.396], [4.914, 8.728, 15.302], [9.127, 8.458, 23.774], [7.432, 9.638, 18.075], [2.127, 6.021, 23.82], [2.115, 3.207, 23.762], [5.626, 9.822, 22.292], [0.379, 8.618, 19.65], [9.123, 0.762, 23.821], [3.876, 0.437, 22.002], [5.631, 8.459, 23.771], [7.26, 2.945, 19.719], [4.328, 0.002, 14.788], [5.626, 4.572, 22.304], [3.906, 9.488, 18.111], [3.938, 2.948, 19.66], [6.833, 6.717, 19.353], [3.67, 8.204, 19.671], [5.618, 0.762, 23.819], [9.558, 5.72, 16.813], [2.174, 9.668, 20.122], [7.37, 1.909, 23.403], [7.208, 4.073, 18.077], [9.122, 9.822, 22.294], [0.38, 10.001, 18.093], [9.129, 6.015, 23.825], [3.88, 3.158, 21.815], [7.102, 6.453, 16.695], [3.878, 5.684, 22.011], [2.377, 0.34, 17.932], [5.616, 9.346, 20.091], [5.598, 4.113, 20.24], [0.644, 4.01, 17.893], [9.114, 3.206, 23.779], [7.368, 3.155, 21.818], [2.124, 9.826, 22.288], [9.153, 9.746, 20.19], [0.373, 5.683, 22.01], [5.641, 0.269, 18.545], [2.196, 4.28, 20.151], [0.426, 3.163, 19.656], [9.243, 1.912, 19.56], [2.632, 0.401, 15.956], [1.822, 7.242, 19.325], [9.873, 3.829, 16.216], [7.106, 1.608, 18.014], [0.37, 8.408, 21.811], [7.379, 7.162, 23.403], [8.278, 5.749, 18.406], [7.38, 8.407, 21.813], [2.436, 5.465, 18.142], [5.67, 3.227, 16.706], [1.081, 1.403, 14.14], [4.113, 1.513, 18.083], [0.657, 3.998, 14.796], [4.227, 6.782, 18.48], [4.837, 6.943, 16.459], [5.522, 5.032, 15.432], [5.474, 1.359, 15.669], [9.335, 7.426, 19.107], [2.903, 6.026, 16.162], [9.112, 7.846, 15.531], [6.126, 7.618, 12.671], [2.346, 5.225, 14.337], [7.678, 1.207, 14.291], [7.599, 6.421, 14.145]]}, "structure_after_r2SCAN": {"cell_angstrom": [10.5, 10.5, 29.0], "elements": "O O O O O O Si Si Si O O O Si O Si Si Si Si O O O O O Si O O O Si O O Si O O O Si O O O Si O O Si O O O O O Si Si O Si O O O O O Si O O Si O Si O Si Si Si O O Si O O O O Hf Hf O Hf Hf O O Hf O O O Hf O O O O O O O Hf O Hf O O O O O Hf Hf O O O Hf Hf Hf O Hf O Hf O O O Hf O Hf O O O O O Hf O O O O O Hf O O Hf O Hf O O O Hf O O Hf Hf O Lu Lu Tl O O O Lu O O O O Tl Tl Lu Tl O", "tags": "1100110000001101000110000111010110110110110000010000101110000101010101111222211212222121212221212122212221121111211212122121111222121111111122121111111111111111", "positions_angstrom": [[0.723, 6.084, 11.858], [3.769, 4.822, 10.76], [2.245, 6.961, 5.959], [9.739, 0.756, 5.172], [3.462, 0.284, 12.917], [7.516, 10.393, 9.809], [4.377, 3.445, 6.74], [8.325, 4.834, 6.521], [2.793, 5.748, 6.887], [3.972, 4.904, 6.108], [1.731, 2.239, 8.811], [9.006, 8.667, 5.5], [4.66, 0.826, 11.958], [5.818, 0.793, 13.126], [6.05, 4.673, 8.749], [8.555, 0.876, 10.584], [5.438, 9.182, 6.577], [8.047, 7.608, 6.297], [8.058, 1.578, 6.943], [1.223, 1.059, 11.144], [2.879, 7.223, 10.549], [2.16, 9.079, 7.71], [0.265, 2.458, 6.749], [9.608, 6.411, 8.532], [4.755, 3.789, 8.301], [6.122, 4.104, 12.087], [2.782, 7.093, 13.141], [0.501, 10.068, 11.245], [3.973, 8.956, 5.901], [7.123, 3.971, 9.74], [6.451, 1.424, 6.821], [7.752, 2.044, 11.401], [3.798, 3.925, 13.3], [10.213, 9.863, 7.38], [10.179, 5.026, 11.167], [0.547, 3.718, 10.666], [1.187, 9.284, 5.302], [5.473, 6.057, 9.435], [7.369, 5.874, 14.878], [9.506, 5.06, 7.633], [9.487, 5.967, 10.043], [4.49, 3.816, 11.876], [5.422, 9.258, 8.22], [1.712, 4.614, 7.359], [3.032, 2.526, 6.627], [6.487, 8.022, 6.17], [5.645, 2.652, 6.109], [3.835, 6.142, 9.747], [9.346, 2.083, 6.083], [3.34, 6.514, 8.2], [2.411, 8.58, 6.174], [6.914, 4.845, 7.368], [9.439, 10.44, 11.636], [8.411, 7.38, 7.906], [0.467, 9.544, 9.751], [9.673, 1.667, 9.672], [0.682, 2.197, 10.07], [0.404, 7.352, 8.303], [8.251, 6.157, 5.584], [1.647, 2.975, 7.381], [6.047, 0.08, 6.017], [1.875, 7.305, 11.866], [5.942, 1.275, 8.354], [7.467, 3.664, 11.294], [10.173, 9.781, 5.758], [5.944, 10.43, 9.27], [8.738, 3.546, 5.599], [5.027, 10.428, 10.61], [0.667, 8.96, 8.323], [8.834, 4.38, 11.856], [1.132, 8.798, 12.03], [4.388, 2.297, 11.306], [4.427, 4.662, 17.646], [2.398, 5.312, 21.978], [9.395, 5.306, 21.984], [0.646, 1.17, 21.686], [0.652, 7.895, 23.079], [7.776, 9.139, 19.383], [2.016, 2.47, 19.007], [7.649, 6.421, 21.699], [9.304, 1.256, 17.899], [7.649, 1.172, 21.693], [5.901, 6.752, 23.51], [0.631, 3.892, 21.495], [4.148, 2.642, 23.079], [9.275, 5.19, 19.699], [2.396, 1.502, 23.496], [8.156, 4.448, 15.164], [5.895, 3.94, 23.463], [5.948, 2.337, 19.651], [2.406, 9.195, 23.442], [4.165, 9.144, 21.491], [0.643, 2.644, 23.078], [10.013, 2.397, 16.454], [4.156, 7.897, 23.078], [5.121, 8.985, 15.134], [9.402, 9.192, 23.456], [7.743, 10.334, 17.748], [2.402, 6.755, 23.502], [2.39, 3.942, 23.445], [5.902, 10.557, 21.974], [0.615, 9.258, 19.35], [9.398, 1.497, 23.504], [4.151, 1.172, 21.684], [5.906, 9.194, 23.454], [7.556, 3.674, 19.406], [4.502, 0.271, 14.771], [5.901, 5.306, 21.987], [4.193, 10.106, 17.769], [4.266, 3.664, 19.367], [7.025, 7.554, 18.615], [3.96, 8.919, 19.377], [5.893, 1.497, 23.502], [9.872, 6.322, 16.448], [2.435, 10.371, 19.789], [7.646, 2.643, 23.086], [7.428, 4.801, 17.765], [9.397, 10.556, 21.977], [0.609, 10.602, 17.803], [9.404, 6.75, 23.508], [4.156, 3.893, 21.498], [7.464, 6.971, 16.139], [4.153, 6.419, 21.694], [2.592, 0.954, 17.77], [5.888, 10.07, 19.745], [5.886, 4.862, 19.944], [0.922, 4.675, 17.601], [9.389, 3.94, 23.462], [7.644, 3.89, 21.501], [2.4, 10.561, 21.971], [9.4, 10.458, 19.861], [0.648, 6.418, 21.693], [5.906, 0.978, 18.069], [2.48, 4.96, 19.85], [0.677, 3.847, 19.372], [9.498, 2.624, 19.322], [2.822, 0.909, 15.774], [2.064, 7.946, 19.013], [10.157, 4.377, 15.95], [7.456, 2.332, 17.697], [0.646, 9.143, 21.493], [7.654, 7.897, 23.085], [8.573, 6.452, 17.982], [7.655, 9.141, 21.496], [2.667, 6.135, 17.939], [6.028, 3.74, 16.44], [1.268, 1.763, 14.008], [4.248, 2.159, 17.911], [0.969, 4.437, 14.576], [4.448, 7.344, 18.41], [5.263, 7.315, 16.448], [5.768, 5.462, 15.104], [5.752, 1.449, 15.903], [9.572, 8.042, 18.914], [3.266, 6.606, 16.01], [9.417, 8.19, 14.767], [5.717, 7.851, 12.694], [2.807, 5.443, 14.357], [7.906, 1.254, 14.314], [7.782, 6.702, 13.576]]}, "run_times": ["melt and quench of 2 cells with the learned potential PET-MAD, 64 runs (160 atoms): 1,968 to 5,215 s each on 4 vCPUs (AMD EPYC, Intel Xeon).", "r²SCAN relaxation, 125 runs (160 atoms): 128 to 1,288 s each on 16 vCPUs (AMD EPYC, Intel Xeon).", "HSE06 single point, 4 runs (160 atoms): 514 to 918 s each on 16 vCPUs (AMD EPYC, Intel Xeon)."]}